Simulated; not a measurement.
{"formula": "LiZnPO4·H2O", "space_group": "Pca2_1", "property": "relaxed structure and formation energy", "method": {"name": "r²SCAN", "program": "dft", "known_error": "On oxides and halides in our tests, it missed measured formation enthalpies by 0.07 eV per atom and volumes by 1% on average. Its competing phases and elements may have used any of our builds. Put on one zero, their energies agreed within 0.13 meV per atom in nine of ten, but about one magnetic run in fifty ended in another state."}, "notes": ["The hull is built from a list of measured and predicted phases of these elements, in the same method. Most of those were relaxed by a learned potential and then loosely by DFT, which in a few left the potential's cell as it was.", "The formation energy leaves out zero-point energy, which matters with so much hydrogen.", "A label such as Li1 counts that element's sites, in the structure's order.", "The formation energy is relative to bcc Li, hcp Zn, H₂ molecules, black P (measured enthalpies usually start from red P or else from white P, which lies higher) and O₂ molecules.", "The gap in r²SCAN is typically 20 to 30% too narrow, by our tests."], "values": {"formation_energy_eV_per_atom": -1.942, "energy_above_hull_meV_per_atom": 5, "cohesive_energy_eV_per_atom": 4.47, "band_gap_eV": 5.08, "gap_is_direct": false, "least_direct_gap_eV": 5.13, "density_g_per_cm3": 2.99, "volume_Å3_per_atom": 10.3, "magnetic_order": "none", "dimensions_of_bonding": 3, "is_polar": true, "nearest_neighbours_Å": {"H–O": 0.97, "P–O": 1.54, "Li–O": 1.91, "Zn–O": 1.93}, "neighbours": {"Li1 and Li2": "4 O at 1.91 to 1.98 Å [LiO₄ tetrahedron, angles 98 to 128°]", "Zn1 and Zn2": "4 O at 1.93 to 1.97 Å [ZnO₄ tetrahedron, angles 103 to 119°]", "H1, H3 and H4": "1 O at 0.97 to 0.98 Å, facing 1 O at 1.77 to 1.97 Å (O–H···O 142 to 170°)", "H2": "1 O at 0.97 Å, facing 1 O at 2.16 Å (O–H···O 131°)", "P1 and P2": "4 O at 1.54 to 1.55 Å", "O1 and O10": "1 P at 1.54 Å and 1 Zn at 1.93 Å (P–O–Zn 131 to 138°)", "O2, O3, O5, O6, O8 and O9": "1 P at 1.54 to 1.55 Å, 1 Zn at 1.95 to 1.97 Å and 1 Li at 1.95 to 1.98 Å", "O4 and O7": "2 H at 0.97 to 0.98 Å (105° apart) and 1 Li at 1.91 to 1.92 Å"}, "shortest_distances_of_other_pairs_Å": {"Li–Zn": 3.22, "Zn–Zn": 3.68}, "lowest_mixture_of_other_formulas": [{"formula": "LiZnPO4", "space_group": "R3", "share_of_atoms": 0.7, "formation_energy_eV_per_atom": -2.335, "structure_is_from": "the Materials Project"}, {"formula": "H2O", "space_group": "Cmc2_1", "share_of_atoms": 0.3, "formation_energy_eV_per_atom": -1.045, "structure_is_from": "the Materials Project"}], "energy_above_that_mixture_meV_per_atom": 5}, "measured": ["Measured at an unlisted temperature: a = 16.560 Å, b = 5.013 Å and c = 10.022 Å (Jensen, Journal of the Chemical Society Dalton Transactions, 1998; COD 7028168). The relaxed volume is 1.0% smaller. In the measured cell, the relaxed fractional coordinates put every atom but H within 0.07 Å of its measured place, and every H within 0.45 Å. A measured place of H is often rough, above all where it was found with X-rays, which hardly see H and put it too near the atom that it is bonded to.", "Measured on LiZnPO4(H2O) (zeolite ABW type, Pna21): density 2.86 g/cm³ (powder, 298 K, calculated from X-ray cell, X-ray Rietveld refinement).", "Measured: volume 10.40 Å³/atom (293 K, diffraction)."], "structure": {"cell": {"a": 16.541, "b": 5.005, "c": 9.951}, "sites": [["Li", "4a", 0.0019, 0.0249, 0], ["Li", "4a", 0.2493, 0.593, 0.2751], ["Zn", "4a", 0.0551, 0.6156, 0.7548], ["Zn", "4a", 0.1925, 0.9625, 0.5222], ["H", "4a", 0.0606, 0.8306, 0.2178], ["H", "4a", 0.1243, 0.8993, 0.1108], ["H", "4a", 0.1257, 0.4292, 0.1754], ["H", "4a", 0.1881, 0.3536, 0.0662], ["P", "4a", 0.093, 0.487, 0.4496], ["P", "4a", 0.1567, 0.0914, 0.8258], ["O", "4a", 0.0469, 0.5254, 0.3163], ["O", "4a", 0.046, 0.6388, 0.5596], ["O", "4a", 0.072, 0.9648, 0.8418], ["O", "4a", 0.0735, 0.9607, 0.1482], ["O", "4a", 0.0986, 0.1875, 0.4833], ["O", "4a", 0.1495, 0.388, 0.7874], ["O", "4a", 0.1766, 0.4856, 0.1359], ["O", "4a", 0.1778, 0.6122, 0.4345], ["O", "4a", 0.2042, 0.9348, 0.7177], ["O", "4a", 0.2024, 0.0724, 0.9602]], "relaxed_in": "r²SCAN", "before_relaxation": {"source": "a measured one from the Crystallography Open Database", "space_group": "Pca2_1", "cell": {"a": 16.56, "b": 5.013, "c": 10.022}, "sites": [["Li", "4a", 0.0029, 0.0306, 0], ["Li", "4a", 0.2476, 0.5923, 0.2761], ["Zn", "4a", 0.0564, 0.6108, 0.7584], ["Zn", "4a", 0.1912, 0.9606, 0.5247], ["H", "4a", 0.05, 0.9086, 0.234], ["H", "4a", 0.1212, 0.8631, 0.1239], ["H", "4a", 0.1293, 0.4102, 0.1684], ["H", "4a", 0.2, 0.3687, 0.0742], ["P", "4a", 0.0918, 0.4851, 0.4536], ["P", "4a", 0.158, 0.0875, 0.8274], ["O", "4a", 0.0448, 0.5269, 0.3237], ["O", "4a", 0.0463, 0.636, 0.5652], ["O", "4a", 0.074, 0.9615, 0.8442], ["O", "4a", 0.074, 0.9652, 0.1507], ["O", "4a", 0.0974, 0.1867, 0.4853], ["O", "4a", 0.151, 0.3823, 0.7903], ["O", "4a", 0.1753, 0.4846, 0.1375], ["O", "4a", 0.1764, 0.6078, 0.4375], ["O", "4a", 0.2041, 0.933, 0.7184], ["O", "4a", 0.2047, 0.0676, 0.9587]]}}, "notes_on_the_results": {"notes": ["DFT reaches this structure both by itself and after a learned potential has taken the relaxation's first steps. No distortion of lower symmetry was looked for, except any that an order of spins or orbitals brings, so the crystal may be unstable against one.", "Through its 4 O, each Li shares corners with 3 Zn and 3 P. Through its 4 O, each Zn shares corners with 3 Li and 4 P. Through its 4 O, each P shares corners with 3 Li and 4 Zn.", "Another structure of this formula, one from the Materials Project in space group Pna2_1, lies 6 meV per atom above the crystal.", "The relaxed crystal is itself among the listed phases, one from the Materials Project, and the Materials Project or the COD lists a sample in its space group.", "No moments survive from a start with parallel spins.", "The band gap is indirect, from the zone-boundary point k = (0, 0.5, 0) to Γ. The least direct gap lies at Γ. Here k is in the reciprocal axes of the conventional cell."]}, "run_times": {"relaxation_and_ground_state": ["The learned potential PET-MAD, first guess at the structure, which DFT may not use (80 atoms): 35 s on 4 vCPUs (AMD EPYC).", "r²SCAN single point, 3 runs (80 atoms): from 31 s (12 k-points, spin-polarised) to 55 s (60 k-points) on 16 vCPUs (Intel Xeon), summing to 2.0 min.", "r²SCAN relaxation, 2 runs (80 atoms): 11 s (8 k-points, 7 steps) and 55 s (12 k-points, 5 steps) on 16 vCPUs.", "r²SCAN single point with band energies, 2 runs (80 atoms, 12 k-points): 12 s (bands at 8 k-points) and 23 s (bands at 37 k-points) on 16 vCPUs (AMD EPYC).", "Together these used 62 vCPU-minutes."]}}